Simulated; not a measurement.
{"formula": "Mg2Ga6Sn", "space_group": "Imm2", "property": "optical response and colour of a metal", "method": {"name": "r²SCAN", "program": "dft", "known_error": "In our tests on 21 metals, its reflectance near 633 nm missed the measured one by 4 percentage points in the median, but by 19 to 28 in copper, TiN and AuAl₂, and in an earlier test by 38 in VN."}, "notes": ["The spectrum is that of independent particles, without local fields or spin–orbit coupling. The free electrons' damping isn't calculated, but taken as 0.1 eV. The transitions between bands are smeared by 0.1 eV, and their lifetimes, which would smooth peaks and dips, are left out.", "A reflectance is a flat surface's at normal incidence, and the colour is that of its mirror reflection in daylight. They and ε are means over polarisations. The film is free-standing and has that mean ε, and the sunlight is AM1.5G. The sphere is far smaller than the wavelength, and a value for a range is a mean over photon energy.", "The lowest plasmon is taken as the first energy at which ε₁ rises through zero with an ε₂ under 2, or under 5 if that zero is sharp. The strongest peak of energy loss can lie far higher. Over 8 eV ε₁ often grazes zero, so the plasmon can be many eV wide, and another zero could have counted. Its energy hasn't been tested against measurement.", "The remaining notes are on the crystal's structure and ground state.", "r²SCAN puts grey tin, the reference for Sn, about 0.1 eV per atom too far below white tin, the metal (against the real difference in Mehl et al., arXiv:2010.07168). So a metal's formation energy can be about 0.1 eV too high for each Sn atom, as our fit to measured intermetallics also finds, with a wide scatter. That changes its energy above the hull only where elemental Sn is a competing phase."], "values": {"unscreened_plasma_energy_of_free_electrons_eV": 5.94, "least_unscreened_plasma_energy_over_polarisations_eV": 4.95, "polarisation_of_plasmon_and_onset": "along a", "lowest_plasmon_eV": 13.63, "interband_onset_eV": null, "reflectance_percent": {"450 nm": 73, "550 nm": 74, "633 nm": 75, "650 nm": 75}, "permittivity_at_633_nm": {"ε1": -21, "ε2": 35}, "interband_ε2": {"0.5 eV": 111, "0.75 eV": 83, "1 eV": 63, "1.25 eV": 48, "1.5 eV": 46, "2 eV": 33, "3 eV": 15, "5 eV": 3.3}, "plasmonic_quality_−ε1/ε2_at_633_nm": 0.61, "colour_CIELAB": {"L*": 89, "a*": 0, "b*": 0, "C*": 1}, "sunlight_absorbed_by_an_opaque_piece_percent": 24, "daylight_through_a_10_nm_film_percent": 11, "width_of_hyperbolic_range_eV": 0.0, "absorption_of_a_small_sphere_in_water_um2_per_um3": {"400 to 700 nm": 8.0, "700 to 1350 nm": 2.5}, "mean_interband_ε2_from_800_to_2500_nm": 66}, "structure": {"cell": {"a": 4.042, "b": 6.922, "c": 12.857}, "sites": [["Mg", "2a", 0, 0, 0], ["Mg", "2a", 0, 0, 0.2456], ["Ga", "4d", 0, 0.1882, 0.4344], ["Ga", "4d", 0, 0.1926, 0.8133], ["Ga", "4d", 0, 0.3091, 0.6212], ["Sn", "2b", 0, 0.5, 0.161]], "relaxed_in": "r²SCAN", "starting_structure": "a calculated one from the Alexandria database"}, "ground_state": {"method": "r²SCAN", "program": "dft", "energy_above_hull_meV_per_atom": 82, "magnetic_order": "none"}, "notes_on_the_results": {"notes": ["The free electrons' plasma energy is 5.94 eV (6.9 along a, 5.0 along b and 5.8 along c). The plasmon is given for light polarised along a, where the crystal conducts best. With the transitions between bands, the lowest plasmon lies at 13.63 eV, where that polarisation's ε₁ rises through zero and ε₂, with the free electrons' part, is 0.15.", "For light polarised along a, the ε₂ of the transitions between bands is already over 1 at 0.3 eV, the lowest energy that is looked at, so no onset is given. A clear window, in which it stays under 1 just above the plasmon, is looked for only where the plasmon lies under 5 eV.", "At 633 nm, depending on the polarisation, it reflects 76% along a, 73% along b and 75% along c, a contrast of 2 points by the unrounded values.", "The absorption of a small sphere of it in water has no strong, clear peak between 0.5 and 5 eV, but rises to 65 μm² per μm³ by 5 eV. The sphere's plasmon needs ε₁ near −3.5 and a small ε₂."]}, "run_times": {"this_property": ["r²SCAN single point with independent-particle optics (9 atoms, 432 k-points, 110 bands, k·p interpolation between the k-points): 2.0 min on 4 vCPUs (AMD EPYC)."]}}